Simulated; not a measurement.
{"title": "A matched pair for the selective deposition of HfO₂: Hf(NMe₂)₄, with acetone as the inhibitor, on W(110) and on HfO₂", "precursor": "Hf(NMe₂)₄ [tetrakis(dimethylamido)hafnium]", "inhibitor": "acetone", "series": ["Selective deposition: Hf(NMe₂)₄ [tetrakis(dimethylamido)hafnium], after each inhibitor, on two surfaces. The first is bare W(110), and the second is amorphous HfO₂ with 6.7 OH per nm²"], "method": "Plane-wave PAW DFT, on periodic slabs. Learned potentials quenched any glass and proposed the poses and paths, and r²SCAN+rVV10 refined the lowest, so it gives the structures, bond lengths and charges. The other functionals' energies are single points on those structures, with hybrids only where the slab has a gap. A lower pose or path may exist, and only a few sorts of first reaction were searched. On a layer those were up to three sorts at what is left of the surface, and one attack on the inhibitor.", "known_errors": "Such calculations failed our test of whether they predict a measured selectivity. A kinetic rule, which we fixed beforehand, turned their energies into a call of growth on one surface, on the other, or with no selectivity. It was right for 22 of 50 published cases (44%), where always saying “no selectivity” is right for 25. Of the 25 selective cases it got 6 and had 3 backwards, and it called 9 of the other 25 selective. Where all the functionals agreed it was right for 19 of 38. On 24 further cases it got 11, as does that same guess. This tests the slabs, the energies and that rule together, and says nothing of any one energy's accuracy. The simpler comparisons of rates that are given here weren't tested themselves, and neither they nor the methods' agreement should be read as a forecast of whether or where a film grows. Each surface is one small, ideal patch, which is taken to stay as it is. A rate is that of the most reactive site that was found, however scarce, so a face with few such sites can seem as reactive as one with many. Steps, grain boundaries, dirt, later reactions, the precursor's decomposition in the gas and the growth of nuclei are left out, so a ratio of first steps' rates isn't a film's selectivity. This method's transition states missed our check against measurements: r²SCAN+rVV10 put 18 of 19, mostly of small molecules on silicon and metals, lower against the gas than experiments do, and was off by 0.38 eV on average (76% of their mean size, or 3.7 decades in a rate at 250 °C), and rev-vdW-DF2 by 0.30 eV (59%). A second check judged r²SCAN+rVV10's mean errors by pass marks that we fixed beforehand. Its measurements are mostly of small molecules, and its desorptions mostly of weakly bound ones, near 200 K. The 55 free-energy barriers to desorption from metals were 22% off, mostly too high, which passes, but is no better than guessing one value for all (rev-vdW-DF2 was 30% off, mostly too low, and misses). Without Au and Ag r²SCAN+rVV10's error is 32%, which would miss. The 31 on bare oxides and graphite were 18% off, which passes (rev-vdW-DF2 was 29% off, and misses). The 20 prefactors of desorption were 1.5 decades off, mostly too high, which only just passes, but is no better than guessing one value for all. The 16 free-energy barriers to a first reaction on metals were 26% off, mostly too low, which misses (rev-vdW-DF2 was 26% off, mostly too low, and misses). The 14 free-energy barriers to a layer's decomposition on metals were 51% off, mostly too high, which misses, and is no better than guessing one value for all (rev-vdW-DF2 was 50% off, and misses). The worst was four times too high, in a perfect layer that left its fragments no free site, and 3 more layers gave no value. The 10 chances that a precursor reacts at a collision were 4.2 decades off, too high in 8, which misses, and is no better than guessing one value for all (rev-vdW-DF2 was 4.0 decades off, too high in 8, and misses). About half of those references are our estimates from the dose that saturates a face, whereas the calculation is for its best site. The 12 chances that H₂ or CH₄ reacts at a collision with a metal were 1.6 decades off, too high in 12, which passes (rev-vdW-DF2 was 1.0 decades off, too high in 10, and passes). The 43 full layers' densities were 27% off, which misses. On metals the outcome was right for 42 of 43 molecules that react on heating, and 18 of 27 that leave whole, which misses. Another 5 of its slowest cases hadn't ended. No rate was checked for a precursor of Mo, Ru or Hf, on a native oxide, or for any precursor on a layer.", "definitions": "Energies are electronic ones, in eV, with no zero-point term. A binding energy, a top and a reaction energy count from the surface and the molecule apart, and are negative where they lie lower. A reaction's top is its highest saddle, or what stands in for one, and its products may lie higher still. Its barrier is that top above the whole molecule's bound state, as it's given. No barrier was searched between that state and the gas or a path's start, so the desorption barrier is taken as the binding's size. A reaction's values are those of the site where its path was followed, and its product may lie lower at another. A table of the fastest reaction's rates takes each method's own fastest at each temperature. But on a layer each reaction's way in from the gas was followed too, and gives the top where it's the harder step. A star marks what is bound to the surface, and ·H a molecule or ligand that has taken up a hydrogen.", "rates": {"about": "Rates are by transition-state theory, from each named method's energies on r²SCAN+rVV10's structures, with a value for each temperature. The spread is the range of the methods' logarithms. rev-vdW-DF2 and optB88-vdW are close kin, so their agreement shows little. Gases are ideal, with their translation, rigid rotation, symmetry number and spin. Calculated vibrations are r²SCAN+rVV10's harmonic ones, of the whole molecule and of the surface's light atoms that it engages. A small imaginary one counts as real, and any under 50 cm⁻¹ is raised to that. Estimated vibrations come from a rule of ours, which turns a gas's rigid motions into soft vibrations and is fitted to calculated ones, so their prefactors are only typical ones. On 919 calculated states, most of them outside that fit, it misses the free energy's thermal part by 12% on average (about 13-fold in a rate at 280 °C), and by far more with bulky ligands, so it's shifted to match a like calculated state where there is one. For a bulky precursor that is bonded or reacting on an insulator's layer, that shift instead comes from fits of ours to how tightly its structure is held, made on about 4,000 calculated states. With each face left out in turn, they miss those states' thermal part by 5% on average (about threefold in a rate at 250 °C). They're less sure in the most crowded states, and at a top that is no saddle. On a conductor's layer the same fits are used, and are less sure, since they were made on insulators. They're corrected there by half of their mean miss on the clean face, for that precursor or else for others. Every site is taken to cover 0.2 nm², to match the calculated one, to ignore its neighbours and to trap each molecule that strikes it while it's empty. Desorption follows from that by detailed balance. “At once” marks a constant over kT/h, about 10¹³ s⁻¹, where this theory fails and no spread is given. A reaction's rate is how fast an unreacted site is converted for good, if that were its only reaction. A product can fall back until its by-product leaves, or until a further step uses it up, which is assumed to take a second. Only the time that a site spends unreacted is counted, so a rate can exceed that step's. An H atom that splits off an arriving molecule on a metal is assumed not to return. The rate includes the wait for a molecule, so it can't exceed the collisions, and methods that all reach that limit may still differ on the barrier. Tunnelling, other conformers and a weakly bound molecule's free gliding are left out, so the spread isn't the whole error. These are single steps on an ideal face, and not rates of growth.", "celsius": [150, 250, 350], "pressures_Pa": {"precursor": 10, "inhibitor": 100}}, "surfaces": {"W(110)": {"is": "bare W(110)", "work_function_eV": {"r²SCAN+rVV10": 4.99}}, "HfO₂": {"is": "amorphous HfO₂ with 6.7 OH per nm²", "note": "This is one patch of 1.2 nm² of one glass, whose sites differ from each other and from other patches'.", "slab's_band_edges_from_the_vacuum_eV": {"r²SCAN+rVV10": {"highest_filled": -5.69, "lowest_empty": -1.4}, "HSE06-D3(BJ)": {"highest_filled": -6.39, "lowest_empty": -1.07}}}}, "precursor_on_the_clean_surfaces": {"W(110)": {"cell": "1.13 nm², 64 atoms before the gas, 3×3 k-points and 510 eV", "whole_molecule": {"held_by": "3 bonds between its Hf and the face's W and 3 bonds between its N and the face's W", "shortest_distances_Å": {"its Hf to the face's W": 2.97, "its N to the face's W": 2.3}, "its_most_stretched_bond": "Hf–N, by 7%", "bader_charge_of_the_bound_molecule_e": -0.37, "binding_energy_eV": {"r²SCAN+rVV10": -4.02, "rev-vdW-DF2": -3.41, "optB88-vdW": -3.36, "spread": "0.66 eV (16%)"}, "vibrations": "calculated", "desorption": {"log10_rate_constant_per_second": {"r²SCAN+rVV10": [-23.7, -14.6, -8.5], "rev-vdW-DF2": [-16.6, -8.8, -3.6], "optB88-vdW": [-15.9, -8.3, -3.2], "spread": [7.8, 6.3, 5.3]}}}, "fastest_reaction_by_r²SCAN+rVV10_at_250_C": {"equation": "Hf(NMe₂)₄ → C₈H₂₃HfN₄* + H*, by C–H scission", "sort": "scission of one of its C–H bonds", "lengths_at_its_top_Å": {"C–H, parting": 1.48}, "bader_charge_of_the_gas's_atoms_at_its_end_e": -1.24, "barrier_eV": {"r²SCAN+rVV10": 0.4, "rev-vdW-DF2": 0.37, "optB88-vdW": 0.44, "spread": "0.07 eV (18%)"}, "reaction_energy_eV": {"r²SCAN+rVV10": -4.89, "rev-vdW-DF2": -4.13, "optB88-vdW": -3.96, "spread": "0.93 eV (19%)"}, "vibrations": "calculated"}, "log10_rate_of_the_fastest_reaction_per_site_per_second": {"r²SCAN+rVV10": [4.1, 4.1, 4.0], "rev-vdW-DF2": [4.1, 4.1, 4.0], "optB88-vdW": [4.1, 4.1, 4.0], "spread": [0.0, 0.0, 0.0]}, "other_reactions": [{"equation": "Hf(NMe₂)₄ → Hf(NMe₂)₃* + NMe₂*", "doubts": ["Some of these results are doubtful; see the notes after them."], "r²SCAN+rVV10": {"reaction_energy_eV": -4.24}, "notes_on_the_results": {"doubts": ["At 250 °C its product mostly falls back.", "One of its bonds parts where no saddle was located, so its saddle is that of another stage."]}}]}, "HfO₂": {"cell": "1.19 nm², 105 atoms before the gas, 1×1 k-points and 540 eV", "doubts": ["Some of these results are doubtful; see the notes after them."], "whole_molecule": {"held_by": "1 bond between its Hf and the face's O, 1 bond between its N and the face's Hf and 1 hydrogen bond between its N and the face's H", "shortest_distances_Å": {"its Hf to the face's O": 2.13, "its N to the face's Hf": 2.33, "its N to the face's H": 1.88}, "its_most_stretched_bond": "Hf–N, by 11%", "bader_charge_of_the_bound_molecule_e": 0.07, "binding_energy_eV": {"r²SCAN+rVV10": -2.19, "rev-vdW-DF2": -1.83, "optB88-vdW": -2.14, "HSE06-D3(BJ)": -2.18, "ωB97M-V": -2.24, "spread": "0.41 eV (19%)"}, "vibrations": "calculated", "desorption": {"log10_rate_constant_per_second": {"r²SCAN+rVV10": [-2.5, 2.2, 5.5], "rev-vdW-DF2": [1.7, 5.7, 8.3], "optB88-vdW": [-1.9, 2.7, 5.9], "HSE06-D3(BJ)": [-2.4, 2.3, 5.5], "ωB97M-V": [-3.2, 1.7, 5.0], "spread": [4.9, 4.0, 3.3]}}}, "fastest_reaction_by_r²SCAN+rVV10_at_250_C": {"equation": "O–H* + Hf(NMe₂)₄ → O–Hf(NMe₂)₃* + HNMe₂", "doubts": ["Some of these results are doubtful; see the notes after them."], "sort": "exchange of its NMe₂ with the face's O–H", "lengths_at_its_top_Å": {"O–H, parting": 1.1, "H–N, forming": 1.5, "Hf–O, forming": 2.56}, "barrier_eV": {"r²SCAN+rVV10": 0.13, "rev-vdW-DF2": 0.16, "optB88-vdW": 0.12, "HSE06-D3(BJ)": 0.13, "ωB97M-V": 0.11, "spread": "0.05 eV (38%)"}, "desorption_barrier_of_the_by_product_eV": {"r²SCAN+rVV10": 1.08, "rev-vdW-DF2": 0.94, "optB88-vdW": 1.08, "HSE06-D3(BJ)": 0.92, "ωB97M-V": 1.17, "spread": "0.25 eV (23%)"}, "vibrations": "calculated and estimated", "notes_on_the_results": {"doubts": ["Another proposed path, which might be lower, came to nothing in DFT."]}}, "log10_rate_of_the_fastest_reaction_per_site_per_second": {"r²SCAN+rVV10": [4.1, 4.1, 4.0], "rev-vdW-DF2": [4.1, 4.1, 3.9], "optB88-vdW": [4.1, 4.1, 4.0], "HSE06-D3(BJ)": [4.1, 4.1, 4.0], "ωB97M-V": [4.1, 4.1, 4.0], "spread": [0.0, 0.0, 0.1]}, "other_reactions": [{"equation": "Hf(NMe₂)₄ → HfC₈H₂₄N₄(H)*, with what it took from the face in brackets", "no_result": "DFT followed it, but its top, its product or its rate was unsound, so its values are left out. As calculated it wasn't clearly faster than those that are given, though it might be."}, {"equation": "Hf(NMe₂)₄ → Hf(NMe₂)₃* + NMe₂*", "no_result": "DFT followed it, but its top, its product or its rate was unsound, so its values are left out. As calculated it wasn't clearly faster than those that are given, though it might be."}], "notes_on_the_results": {"doubts": ["The face has rearranged under the bound molecule, in that 1 of its Hf–O bonds parted. The binding includes that, and no barrier to it was searched for."]}}}, "inhibitor_on_the_clean_surfaces": {"W(110)": {"cell": "1.13 nm², 64 atoms before the gas, 3×3 k-points and 540 eV", "doubts": ["Some of these results are doubtful; see the notes after them."], "whole_molecule": {"held_by": "1 bond between its C and the face's W and 3 bonds between its O and the face's W", "shortest_distances_Å": {"its C to the face's W": 2.18, "its O to the face's W": 2.12}, "its_most_stretched_bond": "C–O, by 24%", "bader_charge_of_the_bound_molecule_e": -0.99, "binding_energy_eV": {"r²SCAN+rVV10": -2.24, "rev-vdW-DF2": -1.94, "optB88-vdW": -1.93, "spread": "0.31 eV (14%)"}, "vibrations": "calculated", "desorption": {"log10_prefactor_per_second_at_250_C": 18.8, "log10_rate_constant_per_second": {"r²SCAN+rVV10": [-7.5, -2.4, 1.0], "rev-vdW-DF2": [-3.9, 0.5, 3.4], "optB88-vdW": [-3.8, 0.6, 3.5], "spread": [3.7, 3.0, 2.5]}}}, "fastest_reaction_by_r²SCAN+rVV10_at_250_C": {"equation": "acetone → C₃H₅O* + H*, by C–H scission", "doubts": ["Some of these results are doubtful; see the notes after them."], "sort": "scission of one of its C–H bonds", "lengths_at_its_top_Å": {"C–H, parting": 1.5}, "bader_charge_of_the_gas's_atoms_at_its_end_e": -1.66, "barrier_eV": {"r²SCAN+rVV10": 0.44, "rev-vdW-DF2": 0.47, "optB88-vdW": 0.58, "spread": "0.14 eV (32%)"}, "top_eV": {"r²SCAN+rVV10": -1.8, "rev-vdW-DF2": -1.47, "optB88-vdW": -1.35, "spread": "0.45 eV (25%)"}, "reaction_energy_eV": {"r²SCAN+rVV10": -2.92, "rev-vdW-DF2": -2.45, "optB88-vdW": -2.27, "spread": "0.65 eV (22%)"}, "vibrations": "calculated", "log10_prefactor_per_second_at_250_C": 13.2, "notes_on_the_results": {"doubts": ["Its reaction energy is that of a lower form of the product, to which no way was calculated."]}}, "log10_rate_of_the_fastest_reaction_per_site_per_second": {"r²SCAN+rVV10": [5.5, 5.5, 5.4], "rev-vdW-DF2": [5.5, 5.5, 5.4], "optB88-vdW": [5.5, 5.5, 5.4], "spread": [0.0, 0.0, 0.0]}, "notes_on_the_results": {"doubts": ["The bound molecule has a bond far longer than in the gas (C–O, by 24%), so it's only loosely called whole."]}}, "HfO₂": {"cell": "1.19 nm², 105 atoms before the gas, 1×1 k-points and 540 eV", "whole_molecule": {"held_by": "1 bond between its O and the face's Hf", "shortest_distances_Å": {"its O to the face's Hf": 2.33}, "bader_charge_of_the_bound_molecule_e": 0.01, "binding_energy_eV": {"r²SCAN+rVV10": -1.06, "rev-vdW-DF2": -0.89, "optB88-vdW": -1.08, "HSE06-D3(BJ)": -1.08, "ωB97M-V": -1.11, "spread": "0.22 eV (21%)"}, "vibrations": "calculated", "desorption": {"log10_prefactor_per_second_at_250_C": 17.2, "log10_rate_constant_per_second": {"r²SCAN+rVV10": [5.8, 8.0, 9.5], "rev-vdW-DF2": [7.9, 9.7, 10.9], "optB88-vdW": [5.6, 7.9, 9.4], "HSE06-D3(BJ)": [5.6, 7.8, 9.3], "ωB97M-V": [5.3, 7.6, 9.1], "spread": [2.6, 2.1, 1.8]}}}, "fastest_reaction_by_r²SCAN+rVV10_at_250_C": {"equation": "acetone → acetone*, bound by its C and its O (one of its paths)", "doubts": ["Some of these results are doubtful; see the notes after them."], "sort": "addition of its C=O across an anion and a cation of the face's", "lengths_at_its_top_Å": {"C–O, forming": 2.06, "O–Hf, forming": 4.11}, "bader_charge_of_the_gas's_atoms_at_its_end_e": -0.15, "barrier_eV": {"r²SCAN+rVV10": 0.71, "rev-vdW-DF2": 0.74, "optB88-vdW": 0.82, "HSE06-D3(BJ)": 0.88, "ωB97M-V": 0.94, "spread": "0.23 eV (32%)"}, "top_eV": {"r²SCAN+rVV10": -0.35, "rev-vdW-DF2": -0.15, "optB88-vdW": -0.26, "HSE06-D3(BJ)": -0.21, "ωB97M-V": -0.17, "spread": "0.20 eV (57%)"}, "reaction_energy_eV": {"r²SCAN+rVV10": -1.07, "rev-vdW-DF2": -0.83, "optB88-vdW": -0.88, "HSE06-D3(BJ)": -1.05, "ωB97M-V": -0.96, "spread": "0.24 eV (22%)"}, "vibrations": "calculated", "log10_prefactor_per_second_at_250_C": 11.2, "notes_on_the_results": {"doubts": ["By r²SCAN+rVV10 at 250 °C its product mostly falls back, so its rate rests on the assumed further step, and would be higher if that is quicker."]}}, "log10_rate_of_the_fastest_reaction_per_site_per_second": {"rev-vdW-DF2": [-5.6, -7.3, -8.4], "optB88-vdW": [-5.2, -6.8, -8.0], "HSE06-D3(BJ)": [-3.2, -5.1, -6.6], "ωB97M-V": [-4.5, -6.0, -7.4]}, "other_reactions": [{"equation": "acetone → acetone*, bound by its C and its O (one of its paths)", "r²SCAN+rVV10": {"reaction_energy_eV": -0.65}, "notes_on_the_results": {"doubts": ["At 250 °C its product mostly falls back."]}}, {"equation": "acetone → C₃H₅O* + H*, as an enolate", "doubts": ["Some of these results are doubtful; see the notes after them."], "r²SCAN+rVV10": {"top_eV": -0.33, "reaction_energy_eV": -0.63}, "notes_on_the_results": {"doubts": ["At 250 °C its product mostly falls back.", "Its reaction energy is that of a lower form of the product, to which no way was calculated."]}}, {"equation": "acetone → C₃H₆O*, with new covalent bonds", "no_result": "DFT followed it, but its top, its product or its rate was unsound, so its values are left out. As calculated it wasn't clearly faster than those that are given, though it might be."}, {"equation": "O–H* + acetone → O–(acetone·H)*", "doubts": ["Some of these results are doubtful; see the notes after them."], "r²SCAN+rVV10": {"reaction_energy_eV": -0.8}, "notes_on_the_results": {"doubts": ["At 250 °C its product mostly falls back.", "Another proposed path, which might be lower, came to nothing in DFT.", "Its reaction energy is that of a lower form of the product, to which no way was calculated."]}}]}}, "inhibitor_layers": {"W(110)": {"form": "a layer of C₃H₅O from acetone, held by C–W and O–W bonds (acetone → C₃H₅O* + ½ H₂)", "molecules_in_the_cell": 7, "molecules_per_nm2": 4.7, "height_Å": 4.3, "bonds_to_the_face": {"C–W": {"for_each_molecule": 3.1, "mean_Å": 2.38}, "O–W": {"for_each_molecule": 2.0, "mean_Å": 2.15}}, "share_of_the_face_hidden_from_above": 0.95, "widest_opening_from_above_Å": 1.5, "widest_opening_with_one_missing_Å": 3.5, "energy_of_adding_the_first_eV": {"r²SCAN+rVV10": -2.08, "rev-vdW-DF2": -1.84, "optB88-vdW": -1.78, "spread": "0.30 eV (14%)"}}, "HfO₂": {"no_layer": "No layer was built, since by r²SCAN+rVV10 the whole molecule leaves within a second even at 100 °C, and no reaction that was found would leave a lasting product within an hour at 1 kPa and up to 400 °C."}}, "precursor_on_a_full_layer": {"W(110)": {"cell": "1.48 nm², with 147 atoms in the slab and its layer, 2×2 k-points and a cutoff of 540 eV", "whole_molecule": {"held_by": "no bond or hydrogen bond, going by distances", "shortest_distances_Å": {"its Hf to an inhibitor's H": 3.26}, "height_of_its_Hf_above_the_undisturbed_layer's_highest_heavy_atom_Å": 2.7, "bader_charge_of_the_bound_molecule_e": 0.01, "binding_energy_eV": {"r²SCAN+rVV10": -0.8, "rev-vdW-DF2": -0.66, "optB88-vdW": -0.96, "spread": "0.30 eV (37%)"}, "vibrations": "estimated", "desorption": {"log10_prefactor_per_second_at_250_C": 19.1, "log10_rate_constant_per_second": {"r²SCAN+rVV10": [10.8, 12.4, "at once"], "rev-vdW-DF2": [12.6, "at once", "at once"], "optB88-vdW": [9.0, 11.0, 12.3], "spread": [3.6, null, null]}}}, "fastest_reaction_by_r²SCAN+rVV10_at_250_C": {"equation": "Hf(NMe₂)₄ → C₈H₂₃HfN₄* + H*, by C–H scission", "doubts": ["Some of these results are doubtful; see the notes after them."], "sort": "scission of one of its C–H bonds", "lengths_at_its_top_Å": {"C–H, parting": 1.8}, "barrier_eV": {"r²SCAN+rVV10": 1.92, "rev-vdW-DF2": 1.94, "optB88-vdW": 1.98, "spread": "0.06 eV (3%)"}, "top_eV": {"r²SCAN+rVV10": 1.12, "rev-vdW-DF2": 1.28, "optB88-vdW": 1.03, "spread": "0.25 eV (22%)"}, "reaction_energy_eV": {"r²SCAN+rVV10": 0.17, "rev-vdW-DF2": 0.38, "optB88-vdW": 0.1, "spread": "0.28 eV (165%)"}, "vibrations": "estimated", "log10_prefactor_per_second_at_250_C": 11.4, "notes_on_the_results": {"doubts": ["By r²SCAN+rVV10 at 250 °C its H could return within a second, so its rate holds only if that H is carried off.", "Its saddle wasn't followed down to the reactants and the products.", "Its product has a HfC₈H₂₃N₄ with no bond to the face or the layer. Whether that would stay wasn't calculated."]}}, "log10_rate_of_the_fastest_reaction_per_site_per_second": {"r²SCAN+rVV10": [-15.9, -13.6, -12.0], "rev-vdW-DF2": [-17.9, -15.2, -13.4], "optB88-vdW": [-14.8, -12.7, -11.3], "spread": [3.1, 2.5, 2.1]}, "other_reactions": [{"equation": "[C₃H₅O]* + Hf(NMe₂)₄ → NMe₂* + [C₃H₅O]Hf(NMe₂)₃, where the inhibitor's group is in square brackets", "doubts": ["Some of these results are doubtful; see the notes after them."], "r²SCAN+rVV10": {"top_eV": 1.12, "reaction_energy_with_the_by_product_in_the_gas_eV": -0.27}, "notes_on_the_results": {"doubts": ["The surface without what leaves was built afresh from the undisturbed layer, which gave a lower form than the search's own. No path to that form was searched."]}}]}}, "precursor_on_a_layer_with_one_molecule_missing": {"W(110)": {"cell": "1.48 nm², with 138 atoms in the slab and its layer, 2×2 k-points and a cutoff of 540 eV", "whole_molecule": {"held_by": "no bond or hydrogen bond, going by distances", "shortest_distances_Å": {"its H to the face's W": 2.73}, "height_of_its_Hf_above_the_undisturbed_layer's_highest_heavy_atom_Å": 2.8, "bader_charge_of_the_bound_molecule_e": -0.01, "binding_energy_eV": {"r²SCAN+rVV10": -0.95, "rev-vdW-DF2": -0.79, "optB88-vdW": -1.1, "spread": "0.31 eV (33%)"}, "vibrations": "estimated", "desorption": {"log10_prefactor_per_second_at_250_C": 19.1, "log10_rate_constant_per_second": {"r²SCAN+rVV10": [9.1, 11.0, 12.3], "rev-vdW-DF2": [11.0, 12.6, "at once"], "optB88-vdW": [7.4, 9.6, 11.1], "spread": [3.6, 3.0, null]}}}, "fastest_reaction_by_r²SCAN+rVV10_at_250_C": {"equation": "Hf(NMe₂)₄ → C₈H₂₃HfN₄* + H*, by C–H scission", "doubts": ["Some of these results are doubtful; see the notes after them."], "sort": "scission of one of its C–H bonds", "lengths_at_its_top_Å": {"C–H, parting": 1.64}, "barrier_eV": {"r²SCAN+rVV10": 0.79, "rev-vdW-DF2": 0.8, "optB88-vdW": 0.87, "spread": "0.08 eV (10%)"}, "top_eV": {"r²SCAN+rVV10": -0.16, "rev-vdW-DF2": 0.01, "optB88-vdW": -0.23, "spread": "0.24 eV (150%)"}, "reaction_energy_eV": {"r²SCAN+rVV10": -0.79, "rev-vdW-DF2": -0.53, "optB88-vdW": -0.79, "spread": "0.26 eV (33%)"}, "vibrations": "estimated", "log10_prefactor_per_second_at_250_C": 11.8, "notes_on_the_results": {"doubts": ["By r²SCAN+rVV10 at 250 °C its H could return within a second, so its rate holds only if that H is carried off."]}}, "log10_rate_of_the_fastest_reaction_per_site_per_second": {"r²SCAN+rVV10": [-0.4, -1.0, -1.3], "rev-vdW-DF2": [-2.4, -2.6, -2.7], "optB88-vdW": [0.5, -0.3, -0.8], "spread": [2.9, 2.3, 1.9]}, "other_reactions": [{"equation": "[C₃H₅O]* + Hf(NMe₂)₄ → NMe₂* + [C₃H₅O]Hf(NMe₂)₃*, where the inhibitor's group is in square brackets", "doubts": ["Some of these results are doubtful; see the notes after them."], "r²SCAN+rVV10": {"top_eV": 0.9, "reaction_energy_eV": -0.16}, "notes_on_the_results": {"doubts": ["At 250 °C its product mostly falls back.", "Its saddle wasn't followed down to the reactants and the products."]}}]}}, "run_times": {"about": "Measured hours of all the calculations that this pair draws on, most of which other records share. A card is a GPU.", "programs": ["dft", "dft", "PET-MAD-S 1.6.0", "simple-dftd3 1.7"], "r²SCAN+rVV10": {"core_hours": 1409.12}, "rev-vdW-DF2": {"core_hours": 216.33}, "optB88-vdW": {"core_hours": 171.33}, "HSE06-D3(BJ)": {"core_hours": 77.85, "card_hours": 0.07}, "ωB97M-V": {"core_hours": 254.45, "card_hours": 0.15}, "searches, and other runs": {"core_hours": 402.85, "card_hours": 0.33}}}